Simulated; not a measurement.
{"property": "hyperfine couplings of a paramagnetic defect, as ESR and ENDOR would see them", "host": "α-Al₂O₃", "formula": "Al2O3", "defect": "an interstitial Rh", "symbol": "Rh_i", "charge": 2, "spin_S": "1/2", "method": "Every coupling is calculated by DFT, and not measured, in the plane-wave PAW program VASP 6.6.1 (a patched build), with the tensors as in Szász, Hornos, Marsman and Gali (Phys. Rev. B 88, 075202). Each is under its method's name: the screened hybrid HSE06; DD-PBE0, an unscreened hybrid with a share of 1/ε∞ = 0.322 of exact exchange (with ε∞ from r²SCAN in our DFT code); the meta-GGA r²SCAN; or the GGA PBEsol. With less exact exchange a trapped carrier tends to spread further. The cell has 190 sites, on r²SCAN's lattice from our DFT code, with the Γ point alone, a cutoff of 400 eV and the PAW files Al_GW, O and Rh_sv_GW. The starting structure and the spin came from an earlier search over sites, shapes and spins, in r²SCAN and HSE06 in our DFT code. HSE06 relaxed it at that spin, aiming at forces under 0.05 eV/Å. Each method was then made self-consistent at that one structure and spin, from HSE06's orbitals. The contact term includes VASP's perturbative term for the core's polarisation at O and Rh, which VASP finds with a GGA's potential in every method. It leaves out the frozen core's polarisation at Al. The calculation is scalar-relativistic, with no spin–orbit coupling, and so has no g shift and no orbital term. It has no vibrations either. Nuclear spins, moments and abundances are from EasySpin's table, after Stone (IAEA INDC(NDS)-0658 and 0650).", "lab_check": "For transition-metal guests' own nuclei, the method missed its check against 28 measured couplings: HSE06's median error in a coupling's size was 39%, with 8 within 30%. DD-PBE0's was 39%, r²SCAN's 51% and PBEsol's 48%. Even the 16 d³ and d⁵ ions of V to Fe, which have little orbital moment, were all too small in size in HSE06, by 30 to 57%. The 5 d⁷ and d⁸ ions of Co, Ni and Cu, whose orbital term is left out, were all too large, by 15 to 216%. For nuclei other than transition-metal guests' own, the method passed its check against 73 measured couplings of 45 centres: HSE06's median error in a coupling's size was 7%, with 65 within 30%. DD-PBE0's was 7%, r²SCAN's 10% and PBEsol's 19%. HSE06's median error in 16 measured quadrupole couplings' sizes was 8%, and 58 of 71 centres had the point group of their source's model. Signs weren't checked, and many of the measured values were read from abstracts or from others' tables. Another 8 measured centres have no finished calculation.", "known_error": "In tests in HSE06 on a few centres, the largest coupling of the atom with the most spin changed by up to 7% in a cell twice as large (5 centres, in SiC, AlN, Si₃N₄ and HfO₂), by up to 3% with a higher cutoff and finer grids (9 centres), and by under 1% when relaxed further (10). In the first two of those tests, weaker couplings changed by up to 11% and 6%. All of those were at the Γ point. For five more centres in smaller cells of InGaZnO₄, In₂O₃ and ZnO, three of them at a mean-value point, the higher cutoff and finer grids changed none by over 4%. In narrower gaps the spin reaches further, and the errors are larger: for Se⁺ in Si, in PBEsol, 512 sites on a mesh changed the nearest Si's coupling by about 20%, and a weaker one by over a factor of two. Each PAW file was tested on a few small radicals or free ions, against all-electron X2C in PySCF in the same functional, with the coupling's operator by our own code. Each isotope below has VASP's error in a for the worst test with s-like spin, and for the worst with pure p or d spin, whose a comes from polarisation alone, where there was such a test. Those errors are percentages of the all-electron HSE06 value, and a positive one lies on the side away from zero. With p or d spin, much of r²SCAN's and PBEsol's difference from HSE06 in a is this error in the core's treatment, so b and the atoms' spins compare the functionals more fairly. The field gradients weren't tested in that way. Quadrupole couplings of B, Zn, Ga, Ge and In may be somewhat off. Searching 47 defects again, with three times the random moves, found a state that was over 0.1 eV lower at 5 of their 154 stable charges (3%), all in oxides.", "definitions": "Couplings are for H = S·A·I, with the state's whole spin S, and include the sign of the isotope's magnetic moment. The isotropic part a is the contact term. The axial part b is half of the dipolar principal value of largest size, so an axial tensor has a + 2b along its axis and a − b across it. At g = 2, 28.0 MHz splits a line by 1 mT. Vzz is the electric field gradient's principal value of largest size, and η is |Vxx − Vyy|/|Vzz|. In the methods other than HSE06, b and Vzz are from the principal values whose axes lie nearest to HSE06's. An atom's spin is the net spin, in electrons, of all the space that is nearer to it than to any other atom, so a vacancy's is shared among its neighbours. The parts by angular momentum are those within its PAW sphere, which misses much of a diffuse orbital and can take in some of a neighbour's. Places are in Å from the defect's middle. They and the axes are in the Cartesian frame of the primitive cell below. A small v is a vacancy.", "notes": ["Spin lies in the d shell of Rh. Except in high-spin d⁵ and octahedral d³, the missing orbital term can change its couplings by up to a factor of three, or even their sign.", "The quadrupole coupling of Al may be somewhat too small, through its PAW file."], "structure_in_HSE06": {"in_words": "One Rh lies between the sites, with 6 O at 2.01 to 2.16 Å and 2 Al at 2.27 to 2.28 Å.", "atoms_as_element_x_y_z_spin": ["Rh 0.00 0.00 0.00 0.71", "O 1.68 0.05 1.11 0.01", "O -1.68 -0.05 -1.11 0.01", "O 0.89 -1.44 -1.10 0.01", "O -0.89 1.43 1.10 0.01", "O -0.84 -1.57 1.21 0.12", "O 0.84 1.58 -1.21 0.12", "Al 0.02 0.05 -2.27 0.00", "Al -0.02 -0.05 2.28 0.00"]}, "spin_on_all_atoms_by_element": {"HSE06": {"Al": -0.01, "O": 0.29, "Rh": 0.71}, "DD-PBE0": {"Al": -0.01, "O": 0.28, "Rh": 0.72}, "r²SCAN": {"Al": -0.01, "O": 0.3, "Rh": 0.7}, "PBEsol": {"Al": 0.0, "O": 0.34, "Rh": 0.66}}, "isotopes": {"¹⁰³Rh": {"I": "1/2", "γ/2π_MHz/T": -1.348, "natural_abundance_percent": 100.0, "tests_on_radicals": {"with pure d spin": {"all_electron_a_in_HSE06_MHz": 95.3, "VASP's_error_percent": {"HSE06": 2, "r²SCAN": 7, "PBEsol": 1}}}}, "¹⁷O": {"I": "5/2", "γ/2π_MHz/T": -5.774, "Q_barn": -0.0256, "natural_abundance_percent": 0.038, "tests_on_radicals": {"with s-like spin": {"all_electron_a_in_HSE06_MHz": -275, "VASP's_error_percent": {"HSE06": 3, "r²SCAN": 15, "PBEsol": 6}}, "with pure p spin": {"all_electron_a_in_HSE06_MHz": -58.8, "VASP's_error_percent": {"HSE06": 5, "r²SCAN": 69, "PBEsol": 19}}, "VASP's_error_in_b_in_HSE06_percent": 2}}, "²⁷Al": {"I": "5/2", "γ/2π_MHz/T": 11.103, "Q_barn": 0.1466, "natural_abundance_percent": 100.0, "tests_on_radicals": {"with s-like spin": {"all_electron_a_in_HSE06_MHz": 640, "VASP's_error_percent": {"HSE06": -1, "r²SCAN": -5, "PBEsol": 0}}, "with pure p spin": {"all_electron_a_in_HSE06_MHz": -118, "VASP's_error_percent": {"HSE06": 4, "r²SCAN": 11, "PBEsol": -4}}, "VASP's_error_in_b_in_HSE06_percent": 0}}}, "about_the_shells": "No symmetry was imposed on the runs. The approximate point group has those of the crystal's operations that keep the nearby atoms within 0.07 Å (0.2 Å in a flexible network, if its bonds match), and the main spins and their couplings within 15%, in HSE06 or on a mesh if one was run. Spins and tensors are averaged over it, since the supercell and its k-point often have less symmetry than the defect. Where they split like nuclei by more than that, the group found is too low. A shell is the nuclei of one element that lie about as far from the defect's middle and whose principal values match within about 5% of the largest, by symmetry or by chance. Its values are their mean, and its place, neighbours and axis are those of one of them. Only the defect's own atoms, those with the most spin and the most strongly coupled are given, and none that lies nearly as close to the defect's image in the next cell. The values are for one frozen structure, whose spin can be gathered on fewer atoms than ESR finds. A real centre that hops or tunnels between like distortions shows their average, and one on another of the host's sites may differ.", "approximate_point_group": "Ci", "shells": [{"nucleus": "¹⁰³Rh", "count": 1, "role": "the defect's own and the one with the most spin in HSE06", "place_Å": "0.00 0.00 0.00", "neighbours": "6 O at 2.01 to 2.16 Å and 2 Al at 2.27 to 2.28 Å", "spin_on_each_atom": {"HSE06": 0.711, "DD-PBE0": 0.725, "r²SCAN": 0.705, "PBEsol": 0.656}, "spin_in_its_sphere_in_HSE06": {"s": 0.003, "p": -0.004, "d": 0.716}, "isotropic_a_MHz": {"HSE06": 42.9, "DD-PBE0": 50.1, "r²SCAN": 53.4, "PBEsol": 19.2}, "core's_part_of_a_in_HSE06_MHz": 15.5, "axial_b_MHz": {"HSE06": -25.0, "DD-PBE0": -25.1, "r²SCAN": -23.5, "PBEsol": -24.3}, "principal_values_in_HSE06_MHz": [71.2, 64.6, -7.18], "axis_of_b_in_HSE06": "0.38 0.74 -0.55"}, {"nucleus": "¹⁷O", "count": 2, "place_Å": "-0.84 -1.57 1.21", "from_the_nearest_atom_with_the_most_spin_Å": 2.16, "neighbours": "4 Al at 1.88 to 2.08 Å and 1 Rh at 2.16 Å", "spin_on_each_atom": {"HSE06": 0.12, "DD-PBE0": 0.117, "r²SCAN": 0.125, "PBEsol": 0.132}, "spin_in_its_sphere_in_HSE06": {"s": 0.01, "p": 0.099}, "isotropic_a_MHz": {"HSE06": -84.1, "DD-PBE0": -85.3, "r²SCAN": -91.1, "PBEsol": -81.8}, "core's_part_of_a_in_HSE06_MHz": 16.5, "axial_b_MHz": {"HSE06": -21.0, "DD-PBE0": -20.7, "r²SCAN": -21.6, "PBEsol": -21.8}, "principal_values_in_HSE06_MHz": [-126, -63.2, -62.9], "axis_of_b_in_HSE06": "0.44 0.72 -0.54", "quadrupole_coupling_eQVzz/h_MHz": {"HSE06": 1.92, "DD-PBE0": 1.92, "r²SCAN": 1.84, "PBEsol": 1.88}, "η_in_HSE06": 0.15}, {"nucleus": "¹⁷O", "count": 4, "place_Å": "1.68 0.05 1.11", "from_the_nearest_atom_with_the_most_spin_Å": 2.01, "neighbours": "4 Al at 1.90 to 2.10 Å and 1 Rh at 2.01 Å", "spin_on_each_atom": {"HSE06": 0.01, "DD-PBE0": 0.009, "r²SCAN": 0.009, "PBEsol": 0.013}, "spin_in_its_sphere_in_HSE06": {"s": 0.001, "p": 0.007}, "isotropic_a_MHz": {"HSE06": -10.2, "DD-PBE0": -10.2, "r²SCAN": -11.2, "PBEsol": -10.0}, "core's_part_of_a_in_HSE06_MHz": 1.22, "axial_b_MHz": {"HSE06": -2.81, "DD-PBE0": -2.75, "r²SCAN": -2.57, "PBEsol": -3.05}, "principal_values_in_HSE06_MHz": [-15.9, -7.52, -7.31], "axis_of_b_in_HSE06": "0.86 0.07 0.51", "quadrupole_coupling_eQVzz/h_MHz": {"HSE06": -3.33, "DD-PBE0": -3.26, "r²SCAN": -3.37, "PBEsol": -3.5}, "η_in_HSE06": 0.77}, {"nucleus": "²⁷Al", "count": 2, "place_Å": "0.02 0.05 -2.27", "from_the_nearest_atom_with_the_most_spin_Å": 2.27, "neighbours": "6 O at 1.80 to 2.09 Å and 1 Rh at 2.27 Å", "spin_on_each_atom": {"HSE06": -0.005, "DD-PBE0": -0.005, "r²SCAN": -0.004, "PBEsol": -0.003}, "spin_in_its_sphere_in_HSE06": {"s": -0.001, "p": -0.002, "d": -0.001}, "isotropic_a_MHz": {"HSE06": -11.1, "DD-PBE0": -11.7, "r²SCAN": -9.43, "PBEsol": -8.63}, "axial_b_MHz": {"HSE06": 0.8, "DD-PBE0": 0.81, "r²SCAN": 0.81, "PBEsol": 0.8}, "principal_values_in_HSE06_MHz": [-12.0, -11.8, -9.49], "axis_of_b_in_HSE06": "-0.09 -0.17 0.98", "quadrupole_coupling_eQVzz/h_MHz": {"HSE06": -3.13, "DD-PBE0": -2.97, "r²SCAN": -3.36, "PBEsol": -3.79}, "η_in_HSE06": 0.06}, {"nucleus": "²⁷Al", "count": 2, "place_Å": "-0.01 -2.81 2.45", "from_the_nearest_atom_with_the_most_spin_Å": 3.73, "neighbours": "6 O at 1.82 to 1.99 Å", "spin_on_each_atom": {"HSE06": 0.003, "DD-PBE0": 0.003, "r²SCAN": 0.004, "PBEsol": 0.004}, "spin_in_its_sphere_in_HSE06": {"s": 0.001, "p": 0.001, "d": 0.001}, "isotropic_a_MHz": {"HSE06": 6.95, "DD-PBE0": 6.19, "r²SCAN": 7.99, "PBEsol": 10.7}, "axial_b_MHz": {"HSE06": 1.11, "DD-PBE0": 1.07, "r²SCAN": 1.15, "PBEsol": 1.27}, "principal_values_in_HSE06_MHz": [9.17, 5.98, 5.69], "axis_of_b_in_HSE06": "0.47 -0.62 0.63", "quadrupole_coupling_eQVzz/h_MHz": {"HSE06": -3.93, "DD-PBE0": -3.97, "r²SCAN": -3.78, "PBEsol": -3.79}, "η_in_HSE06": 0.58}, {"nucleus": "¹⁷O", "count": 2, "place_Å": "1.66 2.88 -3.28", "from_the_nearest_atom_with_the_most_spin_Å": 4.67, "neighbours": "4 Al at 1.85 to 1.98 Å", "spin_on_each_atom": {"HSE06": 0.004, "DD-PBE0": 0.004, "r²SCAN": 0.005, "PBEsol": 0.006}, "spin_in_its_sphere_in_HSE06": {"p": 0.003}, "isotropic_a_MHz": {"HSE06": -3.54, "DD-PBE0": -3.33, "r²SCAN": -4.3, "PBEsol": -4.63}, "core's_part_of_a_in_HSE06_MHz": 0.43, "axial_b_MHz": {"HSE06": -0.73, "DD-PBE0": -0.69, "r²SCAN": -0.84, "PBEsol": -0.94}, "principal_values_in_HSE06_MHz": [-4.99, -2.83, -2.79], "axis_of_b_in_HSE06": "-0.28 -0.49 0.82", "quadrupole_coupling_eQVzz/h_MHz": {"HSE06": 2.28, "DD-PBE0": 2.29, "r²SCAN": 2.17, "PBEsol": 2.13}, "η_in_HSE06": 0.65}, {"nucleus": "²⁷Al", "count": 2, "place_Å": "2.47 1.42 -0.27", "from_the_nearest_atom_with_the_most_spin_Å": 2.86, "neighbours": "6 O at 1.80 to 2.10 Å", "spin_on_each_atom": {"HSE06": -0.002, "DD-PBE0": -0.002, "r²SCAN": -0.001, "PBEsol": -0.001}, "spin_in_its_sphere_in_HSE06": {"p": -0.001}, "isotropic_a_MHz": {"HSE06": -2.93, "DD-PBE0": -3.05, "r²SCAN": -3.16, "PBEsol": -2.64}, "axial_b_MHz": {"HSE06": 0.67, "DD-PBE0": 0.67, "r²SCAN": 0.66, "PBEsol": 0.64}, "principal_values_in_HSE06_MHz": [-3.76, -3.44, -1.6], "axis_of_b_in_HSE06": "0.91 0.41 0.01", "quadrupole_coupling_eQVzz/h_MHz": {"HSE06": 2.74, "DD-PBE0": 2.76, "r²SCAN": 2.62, "PBEsol": 2.63}, "η_in_HSE06": 0.73}, {"nucleus": "²⁷Al", "count": 2, "place_Å": "-0.03 -2.85 -0.22", "from_the_nearest_atom_with_the_most_spin_Å": 2.86, "neighbours": "6 O at 1.81 to 2.08 Å", "spin_on_each_atom": {"HSE06": -0.002, "DD-PBE0": -0.002, "r²SCAN": -0.002, "PBEsol": -0.001}, "spin_in_its_sphere_in_HSE06": {"p": -0.001}, "isotropic_a_MHz": {"HSE06": -1.69, "DD-PBE0": -1.78, "r²SCAN": -1.63, "PBEsol": -1.55}, "axial_b_MHz": {"HSE06": 0.62, "DD-PBE0": 0.62, "r²SCAN": 0.63, "PBEsol": 0.61}, "principal_values_in_HSE06_MHz": [-2.43, -2.2, -0.46], "axis_of_b_in_HSE06": "-0.03 0.99 0.12", "quadrupole_coupling_eQVzz/h_MHz": {"HSE06": -2.48, "DD-PBE0": -2.5, "r²SCAN": -2.37, "PBEsol": -2.38}, "η_in_HSE06": 0.59}], "agreement_between_methods": {"about": "Each is against HSE06. The overlap is 1 − Σ|s − s′|/Σ(|s| + |s′|) over all atoms, and is 1 where their spins are the same. The counts and the mean are over the shells above that have a principal value of 5 MHz or more in HSE06, and the mean is of the changes' sizes, in the principal value whose axis lies nearest to that of HSE06's largest.", "DD-PBE0": {"overlap_of_the_atoms'_spins": 0.99, "shells_with_the_same_sign_of_a": "5 of 5", "same_strongest_shell": true, "mean_change_in_the_largest_principal_value_percent": 5}, "r²SCAN": {"overlap_of_the_atoms'_spins": 0.99, "shells_with_the_same_sign_of_a": "5 of 5", "same_strongest_shell": true, "mean_change_in_the_largest_principal_value_percent": 9}, "PBEsol": {"overlap_of_the_atoms'_spins": 0.95, "shells_with_the_same_sign_of_a": "5 of 5", "same_strongest_shell": true, "mean_change_in_the_largest_principal_value_percent": 20}}, "host_crystal": {"space_group": "R-3c", "primitive_cell_Å": ["-4.7596 0.0000 0.0000", "2.3798 -4.1219 0.0000", "-2.3798 1.3740 4.3321"], "supercell_matrix": [[-2, -3, -1], [0, 2, -1], [3, 0, -1]], "nearest_image_Å": 12.7}, "run_times": ["a rough start in PBEsol or PBEsol+U, an HSE06 relaxation, and the couplings in HSE06 and then in the three other methods, in VASP (191 atoms): 5,164 s on 16 vCPUs (AMD EPYC)."]}